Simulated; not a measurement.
{"material": "amorphous SiO₂/largely crystalline HfO₂ with an oxide layer of 75% V and 25% Ca", "family": "dipole layers between amorphous silica and largely crystalline hafnia", "design": {"dopant": "Ca", "codopant": "V", "share": 75}, "added_cations_1e14_per_cm2": {"Ca": 1.81, "V": 5.44}, "method": "Learned potentials made this structure. NEP89 quenched the two films, and PET-MAD relaxed them, and then, with every mass set to 25 u, melted the middle of the stack at 5000 K, held it at 3200 K for 4.5 ps, cooled it to 1400 K in 9 ps and then to 100 K, and relaxed it. r²SCAN at 500 eV (PAW, Γ point, dipole correction) then relaxed it for up to 12 steps, towards 0.12 eV/Å. Atoms tagged 0 stayed where the potentials put them, and those tagged 2 moved as one body. The undoped stacks' and crystalline oxides' values were calculated beforehand in the DFT code, with the same PAW files. A threshold shift is the vacuum step of a blank, which is the same stack with a layer of HfO₂, less this stack's.", "check_against_measurements": "This method missed its check: for six elements, differences between mean shifts were 0.32 V off, where 0.25 was allowed and predicting no change gives 0.44. That supports a large change's direction, and not its size. The other quantities are unchecked. No measured shift was compared for Ca. No measured shift was compared for V.", "limits": "There is no silicon channel, gate metal or fixed charge, and the layer was put at the interface by hand. The potentials have no explicit long-range electrostatics. PET-MAD's energies favour large dipoles more than r²SCAN's do, so it probably exaggerates differences between layers. The slab's free faces can set its gap. The melt's height is fixed by an assumed volume for each oxide, which the added thickness mostly repeats.", "note": "This is one small glass. Its step scatters from glass to glass by 0.6 to 1.2 V, depending on the layer, so only the mean of many is a prediction. A state's shares are as the DFT code divides it among the atoms, and another division would give other shares.", "zero_of_the_shifts": "The blank only adds HfO₂ to HfO₂, which should shift nothing, yet its vacuum step lies 0.26 ± 0.05 V from that of the stack with no layer, for an unknown cause. So the zero of these shifts is unsure by about that much, and those from the blank were mostly more negative than the measured ones.", "threshold_shift_of_all_cells_V": {"mean": -0.392, "standard_error": 0.072, "cells": 125, "mean_from_the_stack_with_no_layer": -0.116}, "r2SCAN": {"vacuum_step_hafnia_less_silica_eV": -1.179, "slab_gap_eV": 1.532, "highest_filled_state_shares": {"Si": 0.0, "O": 0.95, "Hf": 0.05, "V": 0.0, "Ca": 0.0}, "lowest_empty_state_shares": {"Si": 0.0, "O": 0.25, "Hf": 0.02, "V": 0.72, "Ca": 0.0}, "threshold_shift_V": -0.213, "largest_force_left_eV_per_angstrom": 0.066, "dopants": {"Ca": {"effective_coordination_number": 5.62, "oxygen_bond_angstrom": 2.311, "share_of_its_oxygens_on_Si": 0.23, "share_of_its_oxygens_on_Hf": 0.62}, "V": {"effective_coordination_number": 4.12, "oxygen_bond_angstrom": 1.741, "share_of_its_oxygens_on_Si": 0.35, "share_of_its_oxygens_on_Hf": 0.54}}, "Si_O_Si_bridges": 43, "oxygens_on_one_Si": 10, "O_O_bonds": 0}, "structure_from_the_learned_potentials": {"cell_angstrom": [10.5, 10.5, 29.0], "elements": "Si O O O O O O O O O Si Si O Si O O O O O Si O O Si Si Si O O Si O O O O O Si Si Si Si O O O Si O Si O O Si O Si O O O O O O O Si Si O O Si O Si Si O O Si O O O O O Si Hf Hf O Hf Hf O O O Hf O Hf O O O O O O O O O O O Hf Hf O O O O O O O O O O O Hf O O O Hf O Hf Hf O Hf O O Hf O Hf Hf O O Hf O O Hf O O Hf Hf O Hf O O O Hf O Hf O O Hf O V O O V O Ca Ca V O O O V V O O O V O O O O O O O", "tags": "0100100000001111101000011001101000111101010101101010101100100110000111101112121222122222222111221122211212211212121112121222111221112121111212211111111111111111111111111", "positions_angstrom": [[1.001, 0.464, 6.027], [0.41, 8.81, 9.656], [0.733, 9.462, 5.4], [10.414, 1.648, 5.686], [5.676, 3.478, 11.584], [9.079, 9.995, 8.364], [3.467, 5.588, 7.239], [7.79, 6.24, 5.039], [2.524, 7.428, 5.414], [0.857, 7.606, 7.352], [3.625, 1.691, 6.491], [9.263, 5.832, 5.622], [7.512, 3.893, 16.402], [5.314, 1.92, 11.548], [1.044, 0.386, 12.694], [9.007, 4.667, 11.584], [5.79, 8.733, 11.888], [1.061, 4.887, 7.589], [9.693, 2.153, 12.21], [0.24, 6.236, 7.982], [2.949, 3.075, 6.977], [9.174, 3.035, 7.719], [0.988, 7.881, 5.75], [9.519, 3.242, 11.034], [2.027, 3.739, 10.808], [4.939, 6.402, 5.091], [7.831, 2.153, 5.661], [10.178, 0.663, 11.8], [0.409, 6.273, 9.57], [4.55, 7.909, 7.171], [4.732, 1.55, 10.094], [6.599, 3.22, 7.719], [0.977, 0.293, 7.633], [2.572, 4.368, 7.852], [8.105, 5.699, 10.687], [0.076, 10.205, 8.913], [3.268, 6.163, 12.354], [7.505, 9.421, 10.311], [10.41, 6.859, 5.029], [3.676, 7.372, 11.334], [3.802, 6.824, 6.206], [8.365, 2.595, 10.045], [9.294, 2.764, 6.095], [7.823, 4.923, 9.281], [5.089, 1.95, 5.823], [4.906, 8.198, 10.622], [2.83, 3.974, 9.408], [7.906, 3.385, 8.696], [2.472, 2.475, 11.771], [3.947, 0.714, 7.724], [3.724, 0.662, 16.55], [9.305, 6.053, 7.246], [0.062, 0.708, 10.216], [6.349, 5.993, 7.201], [2.298, 5.074, 11.683], [5.995, 4.799, 12.478], [7.565, 9.588, 8.695], [6.233, 4.165, 5.264], [0.501, 7.582, 11.982], [6.339, 5.727, 5.594], [6.504, 0.295, 8.469], [4.92, 0.372, 8.971], [10.426, 7.509, 10.532], [2.498, 0.951, 5.579], [7.126, 8.416, 7.676], [6.422, 2.822, 6.132], [9.533, 4.225, 5.369], [0.482, 3.507, 10.39], [5.616, 7.238, 9.504], [6.924, 4.411, 13.744], [4.44, 9.508, 9.744], [5.906, 7.376, 7.906], [1.908, 2.763, 19.837], [10.416, 0.273, 18.817], [8.989, 9.608, 17.628], [8.804, 7.056, 23.542], [5.124, 3.141, 19.823], [1.801, 8.31, 21.958], [2.2, 2.235, 14.603], [1.804, 0.336, 22.152], [3.553, 9.723, 22.441], [5.303, 8.311, 21.96], [3.938, 0.458, 18.677], [0.057, 5.906, 23.966], [3.553, 3.1, 23.913], [8.804, 5.584, 22.156], [0.054, 8.346, 23.914], [5.302, 3.06, 21.956], [7.05, 3.098, 23.912], [7.053, 8.349, 23.917], [3.555, 0.66, 23.966], [5.746, 1.448, 18.812], [1.876, 0.881, 18.532], [6.875, 0.196, 16.347], [3.554, 4.471, 22.441], [0.054, 9.721, 22.444], [3.32, 2.892, 18.012], [6.637, 10.12, 13.756], [0.054, 3.098, 23.911], [7.053, 0.659, 23.971], [1.804, 3.061, 21.956], [3.671, 7.158, 19.508], [7.046, 3.756, 20.333], [3.554, 5.909, 23.969], [8.437, 2.005, 14.74], [8.803, 8.311, 21.96], [5.306, 0.335, 22.152], [8.86, 0.372, 15.79], [4.597, 5.443, 12.941], [5.302, 5.585, 22.153], [0.099, 1.759, 20.17], [7.053, 9.721, 22.446], [6.962, 6.486, 17.141], [1.805, 7.056, 23.54], [7.07, 10.454, 18.454], [0.885, 3.344, 17.95], [5.172, 0.514, 14.954], [8.803, 0.334, 22.157], [9.818, 6.907, 17.094], [5.304, 1.806, 23.54], [3.754, 6.714, 16.28], [8.803, 1.807, 23.541], [5.303, 7.056, 23.542], [7.052, 5.91, 23.966], [3.628, 1.704, 20.273], [5.348, 8.142, 19.886], [4.514, 1.455, 12.905], [0.054, 0.659, 23.967], [1.805, 1.808, 23.54], [5.275, 9.393, 18.266], [0.261, 9.475, 20.297], [1.876, 8.153, 19.855], [7.052, 4.472, 22.441], [0.115, 4.285, 20.214], [0.055, 4.472, 22.441], [3.478, 9.55, 20.195], [6.934, 9.579, 20.246], [9.761, 9.194, 15.198], [8.936, 3.075, 19.894], [1.806, 5.586, 22.15], [0.118, 5.184, 18.169], [3.55, 8.35, 23.912], [8.803, 3.06, 21.958], [2.018, 1.984, 16.739], [5.512, 4.552, 18.346], [6.983, 5.526, 18.395], [1.242, 6.424, 19.117], [6.705, 1.036, 11.637], [2.576, 1.316, 13.23], [2.525, 6.689, 13.724], [3.42, 5.379, 18.187], [1.101, 8.77, 13.59], [7.184, 3.2, 15.01], [6.745, 5.88, 11.555], [8.54, 1.383, 18.776], [8.689, 4.732, 18.562], [7.179, 9.939, 12.047], [10.339, 8.428, 16.778], [8.8, 7.147, 10.526], [9.027, 10.111, 12.312], [3.434, 4.271, 20.287], [2.339, 6.553, 15.513], [3.191, 10.395, 14.034], [5.647, 2.375, 15.148], [1.518, 5.334, 16.404], [1.358, 7.959, 15.732], [0.097, 1.031, 16.657], [6.658, 6.641, 19.693], [0.978, 8.946, 17.997]]}, "structure_after_r2SCAN": {"cell_angstrom": [10.5, 10.5, 29.0], "elements": "Si O O O O O O O O O Si Si O Si O O O O O Si O O Si Si Si O O Si O O O O O Si Si Si Si O O O Si O Si O O Si O Si O O O O O O O Si Si O O Si O Si Si O O Si O O O O O Si Hf Hf O Hf Hf O O O Hf O Hf O O O O O O O O O O O Hf Hf O O O O O O O O O O O Hf O O O Hf O Hf Hf O Hf O O Hf O Hf Hf O O Hf O O Hf O O Hf Hf O Hf O O O Hf O Hf O O Hf O V O O V O Ca Ca V O O O V V O O O V O O O O O O O", "tags": "0100100000001111101000011001101000111101010101101010101100100110000111101112121222122222222111221122211212211212121112121222111221112121111212211111111111111111111111111", "positions_angstrom": [[1.001, 0.464, 6.027], [0.413, 8.827, 9.664], [0.733, 9.462, 5.4], [10.414, 1.648, 5.686], [5.784, 3.457, 11.57], [9.079, 9.995, 8.364], [3.467, 5.588, 7.239], [7.79, 6.24, 5.039], [2.524, 7.428, 5.414], [0.857, 7.606, 7.352], [3.625, 1.691, 6.491], [9.263, 5.832, 5.622], [7.392, 3.734, 16.43], [5.388, 1.911, 11.494], [1.055, 0.372, 12.587], [9.021, 4.672, 11.58], [5.765, 8.736, 11.879], [1.061, 4.887, 7.589], [9.723, 2.164, 12.188], [0.24, 6.236, 7.982], [2.949, 3.075, 6.977], [9.174, 3.035, 7.719], [0.988, 7.881, 5.75], [9.524, 3.251, 11.014], [2.016, 3.743, 10.764], [4.939, 6.402, 5.091], [7.831, 2.153, 5.661], [10.177, 0.678, 11.742], [0.418, 6.278, 9.563], [4.55, 7.909, 7.171], [4.76, 1.579, 10.054], [6.599, 3.22, 7.719], [0.977, 0.293, 7.633], [2.572, 4.368, 7.852], [8.118, 5.701, 10.682], [0.077, 10.208, 8.899], [3.274, 6.153, 12.26], [7.497, 9.361, 10.293], [10.41, 6.859, 5.029], [3.665, 7.353, 11.234], [3.802, 6.824, 6.206], [8.361, 2.596, 10.043], [9.294, 2.764, 6.095], [7.83, 4.922, 9.28], [5.089, 1.95, 5.823], [4.913, 8.204, 10.593], [2.855, 3.99, 9.397], [7.906, 3.385, 8.696], [2.488, 2.448, 11.659], [3.947, 0.714, 7.724], [3.659, 0.569, 16.329], [9.305, 6.053, 7.246], [0.052, 0.744, 10.164], [6.349, 5.993, 7.201], [2.263, 5.062, 11.662], [6.013, 4.8, 12.458], [7.565, 9.588, 8.695], [6.233, 4.165, 5.264], [0.519, 7.538, 11.954], [6.339, 5.727, 5.594], [6.504, 0.295, 8.469], [4.926, 0.378, 8.959], [10.428, 7.511, 10.516], [2.498, 0.951, 5.579], [7.126, 8.416, 7.676], [6.422, 2.822, 6.132], [9.533, 4.225, 5.369], [0.475, 3.516, 10.344], [5.634, 7.232, 9.498], [6.877, 4.455, 13.784], [4.446, 9.515, 9.724], [5.906, 7.376, 7.906], [1.847, 2.683, 19.593], [10.345, 0.215, 18.569], [8.905, 9.54, 17.36], [8.746, 6.98, 23.269], [5.064, 3.071, 19.548], [1.742, 8.235, 21.684], [2.204, 2.195, 14.428], [1.746, 0.26, 21.879], [3.495, 9.647, 22.168], [5.245, 8.235, 21.686], [3.874, 0.378, 18.44], [-0.002, 5.831, 23.692], [3.495, 3.024, 23.639], [8.745, 5.508, 21.883], [-0.005, 8.27, 23.641], [5.244, 2.984, 21.683], [6.991, 3.023, 23.638], [6.995, 8.273, 23.644], [3.496, 0.584, 23.693], [5.68, 1.372, 18.571], [1.802, 0.805, 18.28], [6.793, 0.15, 16.16], [3.496, 4.395, 22.168], [-0.005, 9.645, 22.171], [3.262, 2.799, 17.775], [6.719, 10.077, 13.701], [-0.004, 3.022, 23.637], [6.994, 0.583, 23.697], [1.746, 2.985, 21.683], [3.612, 7.085, 19.301], [6.982, 3.692, 20.042], [3.496, 5.833, 23.695], [8.309, 1.991, 14.593], [8.744, 8.235, 21.686], [5.247, 0.259, 21.879], [8.756, 0.268, 15.518], [4.58, 5.399, 12.846], [5.244, 5.509, 21.88], [0.033, 1.702, 19.909], [6.995, 9.646, 22.173], [6.9, 6.323, 16.711], [1.747, 6.98, 23.266], [7.007, 10.39, 18.234], [0.819, 3.28, 17.684], [5.12, 0.46, 14.828], [8.744, 0.259, 21.884], [9.759, 6.824, 16.824], [5.246, 1.73, 23.266], [3.731, 6.798, 16.202], [8.745, 1.731, 23.268], [5.245, 6.98, 23.269], [6.994, 5.834, 23.693], [3.562, 1.63, 20.024], [5.304, 8.045, 19.617], [4.543, 1.431, 12.808], [-0.004, 0.583, 23.693], [1.746, 1.732, 23.266], [5.222, 9.313, 18.018], [0.193, 9.419, 20.039], [1.818, 8.092, 19.612], [6.994, 4.396, 22.168], [0.072, 4.221, 19.943], [-0.004, 4.396, 22.167], [3.402, 9.483, 19.932], [6.876, 9.492, 20.001], [9.72, 9.1, 14.969], [8.872, 3.026, 19.624], [1.748, 5.51, 21.876], [0.078, 5.13, 17.926], [3.491, 8.274, 23.638], [8.744, 2.984, 21.684], [1.936, 1.916, 16.52], [5.413, 4.483, 18.065], [6.922, 5.407, 18.0], [1.196, 6.372, 18.867], [6.75, 0.996, 11.576], [2.592, 1.278, 13.07], [2.594, 6.759, 13.613], [3.348, 5.316, 17.98], [1.197, 8.784, 13.481], [7.083, 3.157, 14.967], [6.77, 5.893, 11.559], [8.47, 1.316, 18.547], [8.655, 4.719, 18.333], [7.206, 9.899, 12.011], [10.255, 8.364, 16.549], [8.808, 7.147, 10.503], [9.059, 10.111, 12.266], [3.37, 4.196, 20.024], [2.356, 6.565, 15.379], [3.203, 10.324, 13.823], [5.551, 2.344, 15.044], [1.552, 5.299, 16.203], [1.328, 7.927, 15.576], [0.001, 0.947, 16.382], [6.609, 6.586, 19.263], [0.888, 8.886, 17.77]]}, "run_times": ["melt and quench of 2 cells with the learned potential PET-MAD, 64 runs (169 atoms): 3,159 to 12,857 s each on 4 vCPUs (AMD EPYC, Intel Xeon).", "r²SCAN relaxation, 128 runs (169 atoms): 112 to 1,063 s each on 16 vCPUs (AMD EPYC, Intel Xeon).", "HSE06 single point, 4 runs (169 atoms): 953 to 1,256 s each on 16 vCPUs (AMD EPYC, Intel Xeon)."]}